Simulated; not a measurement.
{"formula": "ScMnCoGe2", "space_group": "I-4m2", "property": "plasma frequency and Fermi velocity", "method": {"name": "r²SCAN", "program": "The DFT code and BoltzTraP2 26.3.1", "known_error": "In our tests on 28 metals, its plasma frequencies missed the measured ones by 13% in the median and were mostly too high, most of all in the magnets Fe and FeSn, at 1.7 and 2.6 times the measured."}, "notes": ["BoltzTraP2 interpolated the bands from 264 irreducible k-points. The sums over the Fermi surface are at 300 K, without spin–orbit coupling. The plasma frequency is Drude's, unscreened. All electrons are taken to have one mean free path λ, which isn't calculated. Correlations that make electrons heavier are left out.", "These are the figures of the magnetic order that is given, and can change much with that order.", "The remaining notes are on the crystal's structure and ground state.", "r²SCAN puts the magnetic metals Cr, Fe and Co too low in energy beside many of their compounds, so one that has been made can seem unstable, most of all where that element is among its competing phases.", "r²SCAN can give a metal moments that are too large, or that the real one lacks, and can choose the wrong order."], "structure": {"cell": {"a": 3.815, "c": 10.616}, "sites": [["Sc", "2a", 0, 0, 0], ["Mn", "2c", 0, 0.5, 0.25], ["Co", "2d", 0, 0.5, 0.75], ["Ge", "4e", 0, 0, 0.3868]], "relaxed_in": "r²SCAN", "starting_structure": "a calculated one from the Alexandria database"}, "values": {"plasma_frequency_eV": 3.56, "rms_fermi_velocity_1e5_m_per_s": 3.65, "resistivity_times_mean_free_path_1e-16_ohm_m2": 16.3, "lowest_plasma_frequency_eV": 3.08, "highest_plasma_frequency_eV": 4.36, "resistivity_times_mean_free_path_along_best_axis_1e-16_ohm_m2": 12.4, "resistivity_times_mean_free_path_along_worst_axis_1e-16_ohm_m2": 19.2, "spin_polarisation_of_current_percent": 51}, "ground_state": {"method": "r²SCAN", "program": "dft", "energy_above_hull_meV_per_atom": 55, "magnetic_order": "ferromagnetic"}, "notes_on_the_results": {"notes": ["The plasma frequency is 3.08 eV in the ab plane and 4.36 along c, with a root mean square of 3.56.", "The resistivity times λ is 19.2 × 10⁻¹⁶ Ω m² in the ab plane and 12.4 along c, with a harmonic mean of 16.3.", "The mean plasma frequency is 3.09 eV for the majority spin and 1.76 eV for the minority spin, which add in squares. In these sums the two spins have 0.40 and 0.16 states per eV and atom, with root-mean-square velocities of 3.75 and 3.40 × 10⁵ m/s. With one relaxation time, the current's spin polarisation is 51%, in favour of the majority spin."]}, "run_times": {"this_property": ["r²SCAN single point with band energies, 3 runs (5 atoms, 2,304 k-points, spin-polarised): from 15 s (bands at 89 k-points) to 22 s (bands at 320 k-points) on 16 vCPUs (AMD EPYC), summing to 54 s.", "BoltzTraP2, band interpolation and Boltzmann transport, 2 runs (5 atoms, 6 bands): 7 s (264 irreducible k-points) and 8 s (89 irreducible k-points) on 4 vCPUs (AMD EPYC).", "Together these used 15 vCPU-minutes."]}}